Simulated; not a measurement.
{"formula": "La4As2O4S5", "space_group": "P1", "property": "orbital make-up of the electronic states", "method": {"name": "r²SCAN, with Löwdin's projections of the states", "program": "our DFT code", "known_error": "In our tests on 61 crystals, our DFT code and VASP agreed within 0.05 eV on a centre and 1 point on a share nine times in ten, but another choice of orbitals often changes a share by 10 to 60% of itself, and typically moves a centre by 0.1 eV, or by 0.3 for an early metal's d and 0.7 for a metal's p."}, "notes": ["Our DFT code projects the states on free atoms' orbitals, made orthogonal by Löwdin's method, and our own script averages over energy, so counts and shares are approximate.", "A shell's centre is the mean energy of the middle 80% of its filled states, over all its element's atoms, and its marks are the means around their 10% and 90% points. Its count includes its share of the bonds, so a formally empty shell has one too.", "What a shell has below the lowest energy that is counted, as in the 2s bands of N, O and F, is left out, so its count can be short.", "Energies are from the valence-band top, and states are counted down to −12 eV, or −17 for As 4s. A shell may have gaps between its marks, so its centre is a mean and needn't be a level. Weight in a distant band can pull a mark far out, and the centre too.", "The shares of the highest filled and the lowest empty state are means over any states that are degenerate with them. Those within 0.3 eV can differ, since a flatter band nearby can outweigh that state.", "The rest of the states lies in shells that aren't named, such as most elements' outer s, or in no orbital, as between the atoms. Most metals' empty p shells aren't projected on, so their neighbours' counts and shares take in part of that weight.", "The d shell of La is wide enough to take in part of the neighbours' states, so its weight in the filled states can be too high.", "The f shell of La is empty in the free atom, so its count is mixed in from other states, and its weight in the filled states depends much on the projection.", "r²SCAN puts the empty f levels of La too low, so their share of the lowest empty states can be too high.", "The remaining notes are on the crystal's structure and ground state.", "The gap in r²SCAN is typically 20 to 30% too narrow, by our tests."], "caution": "The crystal's structure or ground state is in some doubt; see the notes after the results.", "structure": {"cell": {"a": 4.19, "b": 8.306, "c": 9.572, "alpha": 100.17, "beta": 104.66, "gamma": 92.24}, "sites": [["La", "1a", 0, 0, 0], ["La", "1a", 0.0089, 0.4961, 0.9889], ["La", "1a", 0.3453, 0.1878, 0.7309], ["La", "1a", 0.3503, 0.6951, 0.7333], ["As", "1a", 0.6344, 0.9479, 0.3474], ["As", "1a", 0.9014, 0.3907, 0.369], ["O", "1a", 0.4285, 0.4695, 0.8575], ["O", "1a", 0.4327, 0.9724, 0.8719], ["O", "1a", 0.926, 0.2172, 0.8624], ["O", "1a", 0.9342, 0.7253, 0.8667], ["S", "1a", 0.086, 0.1383, 0.3808], ["S", "1a", 0.5248, 0.2996, 0.1539], ["S", "1a", 0.7236, 0.7532, 0.1745], ["S", "1a", 0.7192, 0.423, 0.5729], ["S", "1a", 0.781, 0.8895, 0.5735]], "relaxed_in": "r²SCAN", "starting_structure": "a calculated one from the Materials Project"}, "values": {"filled_shells": {"La 5d": {"electrons_per_atom": 1.2, "centre_eV": -3.02, "lower_mark_eV": -4.3, "upper_mark_eV": -1.6}, "La 4f": {"electrons_per_atom": 0.2, "centre_eV": -2.23, "lower_mark_eV": -3.3, "upper_mark_eV": -1.0}, "As 4s": {"electrons_per_atom": 1.7, "centre_eV": -10.45, "lower_mark_eV": -15.0, "upper_mark_eV": -1.8}, "As 4p": {"electrons_per_atom": 2.3, "centre_eV": -3.73, "lower_mark_eV": -5.2, "upper_mark_eV": -1.1}, "O 2p": {"electrons_per_atom": 4.7, "centre_eV": -2.7, "lower_mark_eV": -3.5, "upper_mark_eV": -1.7}, "S 3p": {"electrons_per_atom": 4.5, "centre_eV": -2.37, "lower_mark_eV": -5.0, "upper_mark_eV": -0.8}}, "shares_within_0.3_eV_of_the_valence_band_top_percent": {"S 3p": 61, "As 4p": 15, "As 4s": 11, "La 5d": 4, "O 2p": 3, "La 4f": 1, "the rest": 5}, "shares_within_0.3_eV_of_the_conduction_band_bottom_percent": {"As 4p": 36, "S 3p": 27, "La 5d": 11, "As 4s": 6, "La 4f": 5, "O 2p": 2, "the rest": 13}, "shares_of_the_highest_filled_state_percent": {"S 3p": 62, "As 4p": 13, "As 4s": 11, "La 5d": 4, "O 2p": 3, "La 4f": 1, "the rest": 5}, "shares_of_the_lowest_empty_state_percent": {"S 3p": 33, "As 4p": 31, "La 5d": 11, "As 4s": 9, "La 4f": 5, "O 2p": 2, "the rest": 9}}, "ground_state": {"method": "r²SCAN", "program": "our DFT code", "energy_above_hull_meV_per_atom": 47, "magnetic_order": "none"}, "notes_on_the_results": {"notes": ["The remaining notes are on the crystal's structure and ground state.", "The crystal's relaxation moved far from the starting structure."]}, "run_times": {"this_property": ["Our DFT code, r²SCAN single point with density of states (15 atoms, 54 k-points, 588-point k-mesh for the density of states): 96 s on 16 vCPUs (AMD EPYC)."]}}